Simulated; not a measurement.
{"film": "amorphous InGaZnO₄", "defect": "two H in an oxygen vacancy", "method": "Plane-wave PAW DFT in VASP 6.6.1, with the potentials In_d, Ga_d_GW, Zn, O and H, at 450 eV, in a periodic amorphous cell of about 72 metal atoms, made self-consistent at the one k-point (¼, ¼, ¼). Each run begins with a rough one in PBEsol, which in a charged cell gives a BRMIX warning, as it starts from neutral atoms. Every run is a single point at a structure that r²SCAN relaxed in our DFT code, in a cell that a learned potential had quenched. A defect's structure is a minimum from a search about one site. It needn't be the lowest there, nor its charge the stable one. The cell has one defect for about 100 O, and a uniform background cancels any charge. Its O are matched to the perfect film's by the least movement, which also names any vacant site, and a distance from the defect is from the nearest of that site and its H. r²SCAN and LAK are meta-GGAs, and HSE06 is a screened hybrid. A quadrupole coupling, as NMR sees it, is C_Q = eQV_zz/h, where V_zz is the largest principal value in size of the electric field gradient at the nucleus, with the atoms at rest and no spin. η is that tensor's asymmetry, from 0 to 1, and near 1 the sign of C_Q means little. Q is 2.85783 for ²H, −25.58 for ¹⁷O, 772 for ¹¹⁵In, 107 for ⁷¹Ga and 122 for ⁶⁷Zn, in mb (Pyykkö, Mol. Phys. 116, 1328, 2018), the last good to 8%. The cores are frozen, so their polarisation is left out. The atoms described are any H, any hydroxyl's O, the nearest metal to any H on metal and, where electrons are trapped, the nearby metal or pair of metals whose spheres gain most s electrons in r²SCAN. Beside an H, those must also match the metals that hold the electrons in our DFT code. If that leaves no O or no metal, the most changed one is added, which is that within 4 Å whose 1s level the defect moves most, up or down. In, Ga and Zn count as bonded to O within 2.65, 2.35 and 2.5 Å, and to H within 2.45, 2.2 and 2.25, and H to O within 1.3.", "film's_making": "The film is modelled by 8 cubic, periodic and stoichiometric cells of 168 atoms, with no surface and no hydrogen of their own. A learned potential cooled each from a melt, at 10 K/ps from 1,900 to 700 K, at no pressure. r²SCAN relaxed the cells to zero pressure, though a cube keeps a shear stress of about 1 GPa, and aged them: it put a vacancy (neutral, and +2) or a proton at each O, or a hydride beside each metal atom, relaxed, undid that and relaxed again, and kept any form that was over 0.04 eV lower with no O–O or metal–metal bond. A wider search can still find lower ones. A sputtered or ALD film isn't made so, and its structure may differ.", "known_errors": "Against PySCF's r²SCAN with all electrons in 11 small molecules, the gradients at In, Ga and Zn were on average 10 to 12% too small with the usual potentials, and 2 to 4% with semicore ones, which free the next s and p shells. With either they were about 4% too small at O, and 3% too large at H. In four cells of amorphous InGaZnO₄, semicore potentials raised In's by 10%, Ga's by 9% and Zn's by 4%. No value here is corrected for that. In five defects' cells with the usual potentials, a cutoff of 600 eV or four k-points moved an element's in r²SCAN by under 1% on average. No larger cell was tried, and no second code has repeated a film.", "lab_check": "Against seven measured couplings of Zn, Ga and O in crystalline oxides and hydroxides, r²SCAN's median miss was 20%, which misses our bar of 15%, LAK's 20% and HSE06's 18%. r²SCAN's were 20 to 26% too small at three Ga, 43% at the one Zn, and up to 17% too large at three O. With semicore potentials, which we tried afterwards, its median miss was 18%. We found none at In or H, or in a film.", "series": "Quadrupole couplings: pairs of H in oxygen vacancies in amorphous InGaZnO₄", "cell": {"name": "cell 5, site 92", "atoms_with_no_defect": "In24 Ga24 Zn24 O96", "side_Å": 12.84, "film's_density_g/cm³": 5.84}, "charge": "+2", "hydrogen_is": "one H on metal and a hydroxyl", "metals_about_the_vacant_site_in_the_perfect_film": "In3Ga", "atoms_within_4_Å_of_the_defect_or_described_below,_by_their_numbers_in_this_cell,_xyz_in_Å": "the vacant site: -0.07 -0.01 -0.15; H 167: 0.00 0.00 0.00; H 168: -0.43 -2.97 1.90; O 135: -0.20 -2.01 1.99; O 163: -1.35 -4.21 1.04; In 12: 0.14 1.40 1.34; In 4: -1.81 -1.13 0.65; Ga 32: 1.23 -1.17 -1.67; In 23: -1.24 1.31 -1.72; O 76: -0.03 -0.17 -2.64; Zn 61: -2.80 -3.78 2.26; Ga 31: 0.16 -1.23 3.65; O 152: -2.73 0.29 -0.65; O 165: -1.77 0.59 2.03; Zn 53: 2.08 -3.37 0.79; O 105: -1.26 2.52 0.06; O 97: 0.24 -4.69 4.06; O 77: 0.87 -2.68 -0.69; O 117: 2.54 0.13 -1.42; O 155: 1.42 -5.24 1.58; Zn 66: -0.82 -3.89 -0.90; O 98: -3.21 -1.82 2.09; O 154: 2.11 2.23 0.57; O 142: 1.12 0.24 2.93; In 16: -0.55 -6.09 1.28; Ga 47: 2.37 1.98 -1.31; O 146: 0.72 2.71 -1.94; O 85: -2.29 -2.48 -0.98; O 72: 1.66 -1.87 4.55; O 119: -1.24 -0.87 4.70; O 81: -3.00 -4.42 4.07; Zn 58: -2.96 1.91 1.13; Zn 70: -2.70 -0.51 3.48; Ga 33: 1.68 -5.61 3.43; Zn 68: -1.49 -5.63 4.34; O 122: 3.35 -2.61 2.05; Zn 52: 0.77 -3.53 5.49; Zn 65: 2.72 -1.01 2.85", "nuclei": [{"nucleus": "²H of atom 167", "is": "an H on metal", "neighbours_(and_how_many_O_each_metal_has)": "In at 1.94 Å (5 O), In at 2.23 Å (5 O); nearest O at 2.65 and 2.76 Å", "C_Q_MHz": {"r²SCAN": 0.025, "LAK": 0.026, "HSE06": 0.026}, "η": {"r²SCAN": 0.51, "LAK": 0.53, "HSE06": 0.51}}, {"nucleus": "²H of atom 168", "is": "a hydroxyl's H", "neighbours_(and_how_many_O_each_metal_has)": "nearest O at 0.993 and 1.77 Å; its O has Ga at 1.87 Å (4 O), In at 2.27 Å (5 O)", "C_Q_MHz": {"r²SCAN": 0.215, "LAK": 0.214, "HSE06": 0.216}, "η": {"r²SCAN": 0.01, "LAK": 0.01, "HSE06": 0.01}}, {"nucleus": "¹⁷O of atom 135", "is": "a hydroxyl's O", "neighbours_(and_how_many_O_each_metal_has)": "Ga at 1.87 Å (4 O), In at 2.27 Å (5 O); H at 0.993 Å", "from_the_defect_Å": 0.99, "in_the_perfect_film": "Ga at 1.83 Å (4 O), Zn at 2.07 Å (5 O), In at 2.25 Å (6 O)", "moved_from_there_Å": 0.32, "in_the_perfect_film_in_r²SCAN": {"C_Q_MHz": 5.83, "η": 0.25}, "C_Q_MHz": {"r²SCAN": 5.6, "LAK": 5.5, "HSE06": 5.75}, "η": {"r²SCAN": 0.77, "LAK": 0.84, "HSE06": 0.76}}, {"nucleus": "¹¹⁵In of atom 12", "is": "the nearest metal to an H on metal", "neighbours": "O at 2.13, 2.19, 2.20, 2.20 and 2.27 Å; H at 1.94 Å; nearest metal Zn at 3.15 Å", "from_the_defect_Å": 1.94, "in_the_perfect_film": "O at 2.11, 2.11, 2.17, 2.20, 2.21 and 2.28 Å; nearest metal Zn at 3.13 Å", "moved_from_there_Å": 0.03, "in_the_perfect_film_in_r²SCAN": {"C_Q_MHz": -148, "η": 0.07}, "C_Q_MHz": {"r²SCAN": -137, "LAK": -137, "HSE06": -142}, "η": {"r²SCAN": 0.23, "LAK": 0.22, "HSE06": 0.2}}], "other_atoms_within_4_Å": {"columns": "the atom (and its neighbours), its distance from the defect in Å, C_Q in MHz in the perfect film in r²SCAN, the same here in r²SCAN, LAK and HSE06, and η here in r²SCAN", "rows": ["O 163 (InZn2, was InZn3) 1.77 4.08 3.89 3.60 4.07 0.37", "In 4 (5 O and 1 H, was 6 O) 2.22 99 171 169 179 0.63", "Ga 32 (4 O) 2.32 -15.1 -23.1 -23.3 -24.0 0.58", "In 23 (5 O, was 6 O) 2.36 141 -120 -119 -124 0.28", "O 76 (InGa2) 2.50 5.73 6.39 6.03 6.58 0.14", "Zn 61 (4 O) 2.52 18.9 15.8 16.3 16.3 0.83", "Ga 31 (4 O) 2.54 24.9 20.8 20.8 21.8 0.94", "O 152 (In3Zn) 2.72 3.22 4.54 4.32 4.73 0.47", "O 165 (In2Zn2) 2.76 2.57 1.93 1.79 1.98 0.35", "Zn 53 (4 O, was 5 O) 2.77 -7.4 -17.8 -18.1 -18.7 0.89", "O 105 (In3Zn) 2.80 1.90 1.04 -0.94 1.13 0.99", "O 97 (GaZn2) 2.84 5.23 5.09 4.75 5.23 0.35", "O 77 (GaZn3) 2.89 -4.02 4.04 3.92 4.07 0.90", "O 117 (Ga2Zn) 2.91 5.76 5.38 5.01 5.58 0.69", "O 155 (InGa2Zn) 2.94 1.45 -1.15 -1.07 -1.21 0.92", "Zn 66 (5 O) 2.98 11.1 -12.1 -12.4 -12.2 0.77", "O 98 (InZn3) 3.01 0.94 1.05 0.96 1.16 0.20", "O 154 (InGa2) 3.12 3.62 3.11 2.88 3.30 0.64", "O 142 (In2GaZn) 3.15 -2.03 -1.47 -1.36 -1.61 0.54", "In 16 (5 O) 3.18 195 190 188 196 0.76", "Ga 47 (4 O) 3.35 -13.4 13.7 13.9 14.4 0.92", "O 146 (In3Ga) 3.35 -2.15 -2.12 -2.03 -2.19 0.32", "O 85 (InGaZn2) 3.43 -2.88 -2.59 -2.44 -2.75 0.88", "O 72 (GaZn3) 3.55 4.48 3.99 3.79 4.15 0.70", "O 119 (InGaZn) 3.59 4.93 4.76 4.35 5.02 0.38", "O 81 (InZn3) 3.66 3.47 3.25 3.02 3.40 0.78", "Zn 58 (5 O) 3.69 20.8 -22.6 -22.9 -23.4 0.67", "Zn 70 (4 O) 3.71 14.7 16.5 16.9 16.8 0.42", "Ga 33 (4 O) 3.71 -19.2 -18.9 -19.0 -19.8 0.41", "Zn 68 (4 O) 3.76 24.2 22.8 23.2 23.2 0.57", "O 122 (In2Zn2) 3.80 -2.85 3.38 3.24 3.42 0.84", "Zn 52 (4 O) 3.83 22.3 22.5 23.0 22.8 0.55", "Zn 65 (4 O) 3.83 42.7 43.2 44.0 43.4 0.21"]}, "run_times": ["r²SCAN ground state, with core levels and field gradients, in VASP, 2 runs (168 to 169 atoms): 502 to 801 s each on 16 vCPUs (AMD EPYC, Intel Xeon).", "LAK ground state, with core levels and field gradients, in VASP (169 atoms): 1,050 s on 16 vCPUs (Intel Xeon).", "HSE06 ground state, with core levels and field gradients, in VASP (169 atoms): 3,866 s on 16 vCPUs (AMD EPYC)."]}